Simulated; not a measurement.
{"formula": "Mg3AsN", "space_group": "P4/mbm", "property": "band gap", "method": {"name": "HSE06, without phonons or spin–orbit coupling, but for the values that name the coupling", "program": "dft", "known_error": "In our tests on 150 semiconductors to which it gave 1 to 4 eV, HSE06 missed the measured gap by 0.3 eV on average, and was up to about 1 eV too narrow in ionic ones."}, "notes": ["In our tests on 16 gaps under 4 eV, HSE06 with the coupling was 0.2 eV narrower than measured on average, and it can be 1 eV narrower in an ionic crystal."], "structure": {"cell": {"a": 5.942, "c": 4.213}, "sites": [["Mg", "2a", 0, 0, 0], ["Mg", "4h", 0.2289, 0.7289, 0.5], ["As", "2d", 0, 0.5, 0], ["N", "2b", 0, 0, 0.5]], "relaxed_in": "r²SCAN", "starting_structure": "a calculated one from the Open Quantum Materials Database"}, "values": {"band_gap_eV": 2.25, "gap_type": "direct", "valence_top_at": "Γ", "conduction_bottom_at": "Γ", "least_direct_gap_eV": 2.25, "band_gap_with_spin_orbit_eV": 2.19}, "ground_state": {"method": "r²SCAN", "program": "dft", "energy_above_hull_meV_per_atom": 0, "band_gap_eV": 2.02, "magnetic_order": "none"}, "notes_on_the_results": {"notes": ["The gap with spin–orbit coupling is HSE06's, less the 0.06 eV that the coupling takes from the gap in r²SCAN on this structure."]}, "run_times": {"this_property": ["HSE06 single point (10 atoms, 64 k-points): 9 s on 16 vCPUs (AMD EPYC).", "r²SCAN+SOC single point with band energies (10 atoms, 72 k-points, with a search for the band edges over many further k-points): 8 s on 16 vCPUs (AMD EPYC).", "Together these used 4.5 vCPU-minutes.", "Of these, the runs added for a study of the band edges with spin–orbit coupling (methods run: r²SCAN+SOC) used 2.1 vCPU-minutes.", "A calculation may also rest on runs that weren't added for it."]}}